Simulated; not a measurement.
{"formula": "Ta3AlC2", "space_group": "P6_3/mmc", "property": "orbital make-up of the electronic states", "method": {"name": "r²SCAN, with Löwdin's projections of the states", "program": "our DFT code", "known_error": "In our tests on 61 crystals, our DFT code and VASP agreed within 0.05 eV on a centre and 1 point on a share nine times in ten, but another choice of orbitals often changes a share by 10 to 60% of itself, and typically moves a centre by 0.1 eV, or by 0.3 for an early metal's d and 0.7 for a metal's p."}, "notes": ["Our DFT code projects the states on free atoms' orbitals, made orthogonal by Löwdin's method, and our own script averages over energy, so counts and shares are approximate.", "A shell's centre is the mean energy of the middle 80% of its filled states, over all its element's atoms, and its marks are the means around their 10% and 90% points. Its count includes its share of the bonds, so a formally empty shell has one too.", "Energies are from the Fermi level, and states are counted down to −17 eV. A shell may have gaps between its marks, so its centre is a mean and needn't be a level. Weight in a distant band can pull a mark far out, and the centre too.", "Densities of states are of both spins, and are converged to about 5%, except beside narrow peaks and in dips. Those at the Fermi level are averaged over about 0.1 eV, so beside a steep edge they take in its tail.", "The rest of the states lies in shells that aren't named, such as most elements' outer s, or in no orbital, as between the atoms. Most metals' empty p shells aren't projected on, so their neighbours' counts and shares take in part of that weight.", "These states are calculated without spin–orbit coupling, which would split Ta 5d."], "structure": {"cell": {"a": 3.087, "c": 19.203}, "sites": [["Ta", "2a", 0, 0, 0], ["Ta", "4f", "1/3", "2/3", 0.1342], ["Al", "2b", 0, 0, 0.25], ["C", "4f", "1/3", "2/3", 0.5682]], "relaxed_in": "r²SCAN", "starting_structure": "a measured one from the Crystallography Open Database"}, "values": {"filled_shells": {"Ta 5d": {"electrons_per_atom": 3.9, "centre_eV": -3.99, "lower_mark_eV": null, "upper_mark_eV": -0.9}, "Al 3p": {"electrons_per_atom": 2.2, "centre_eV": -3.57, "lower_mark_eV": -7.4, "upper_mark_eV": -1.7}, "C 2p": {"electrons_per_atom": 3.3, "centre_eV": -5.14, "lower_mark_eV": -7.2, "upper_mark_eV": -2.7}}, "states_at_the_fermi_level_per_eV_per_atom": 0.071, "mean_states_per_eV_per_atom_in_ranges_from_the_fermi_level": {"−1.5 to 0 eV": 0.29, "−0.3 to 0 eV": 0.11, "0 to 0.3 eV": 0.11, "0 to 1.5 eV": 0.41}, "shares_at_the_fermi_level_percent": {"Ta 5d": 85, "C 2p": 7, "Al 3p": 5, "the rest": 3}, "states_at_the_fermi_level_per_eV_per_atom_of_its_element": {"Ta 5d": 0.12, "Al 3p": 0.02, "C 2p": 0.016}}, "ground_state": {"method": "r²SCAN", "program": "our DFT code", "energy_above_hull_meV_per_atom": 0, "magnetic_order": "none"}, "notes_on_the_results": {"notes": ["Part of Ta 5d lies far down, among the s bands, which pull its lower mark down to −9.4 eV, so that isn't given as a value.", "Within 1.5 eV of the Fermi level the density of states, per eV and atom and averaged over about 0.1 eV, is highest (0.77) at +1.20 eV. Within 1.5 eV of the Fermi level it is lowest (0.057) at −0.05 eV."]}, "run_times": {"this_property": ["Our DFT code, r²SCAN single point with density of states (12 atoms, 507 k-points, 2,304-point k-mesh for the density of states): 18 s on 16 vCPUs (AMD EPYC)."]}}